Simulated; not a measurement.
{"formula": "La2Mg2Co", "space_group": "P4/mmm", "property": "Bader charges", "method": {"name": "r²SCAN, with Bader's analysis of the density", "program": "our DFT code", "known_error": "In our tests on over 100 crystals, our DFT code's and VASP's mean charges of an element differed by 0.01 e in the median, and by about 0.3 e at most, in perchlorates, where our DFT code's match a calculation with all the electrons."}, "notes": ["Sites are numbered by element in the order of the structure's list, and are given only where an element's atoms differ by 0.05 e or more.", "A Bader charge is not an oxidation state: in a salt it's usually smaller, and in an alloy it also counts how the atoms share the space.", "Our own script averages the atoms' charges, and gives any maximum of the density on a bond between two like atoms of a non-metal or metalloid to those atoms.", "Electrons between the atoms, as in an electride, count as an atom's unless the density has a maximum there.", "The remaining notes are on the crystal's structure and ground state.", "r²SCAN puts the magnetic metals Cr, Fe and Co too low in energy beside many of their compounds, so one that has been made can seem unstable, most of all where that element is among its competing phases."], "caution": "The crystal's structure or ground state is in some doubt; see the notes after the results.", "structure": {"cell": {"a": 5.191, "c": 5.22}, "sites": [["La", "2e", 0, 0.5, 0.5], ["Mg", "1a", 0, 0, 0], ["Mg", "1c", 0.5, 0.5, 0], ["Co", "1b", 0, 0, 0.5]], "relaxed_in": "r²SCAN", "starting_structure": "a calculated one from the Alexandria database"}, "values": {"mean_charges_e": {"La": 0.89, "Mg": 0.25, "Co": -2.28}, "charges_of_unlike_sites_e": {"Mg1": 1.12, "Mg2": -0.61}, "mean_basin_volumes_Å3": {"La": 28.7, "Mg": 25.2, "Co": 32.9}}, "ground_state": {"method": "r²SCAN", "program": "our DFT code", "energy_above_hull_meV_per_atom": 89, "magnetic_order": "ferromagnetic", "kind_of_order_is_decided_in_this_method": false}, "notes_on_the_results": {"notes": ["The remaining notes are on the crystal's structure and ground state.", "The magnetic order is undecided, since the lowest states are too close to rank with confidence. DFT often gives a metal weak moments that the real one lacks, so this one's may not be real."]}, "run_times": {"this_property": ["Our DFT code, r²SCAN single point with Bader charges (5 atoms, 600 k-points, spin-polarised): 73 s on 4 vCPUs (AMD EPYC)."]}}